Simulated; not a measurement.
{"formula": "ScTaAl2", "space_group": "P4/mmm", "property": "electric field gradients and quadrupole couplings", "method": {"name": "r²SCAN", "program": "dft", "known_error": "In our tests on 74 crystals, none a known magnet or with a U, 83 quadrupole couplings lay typically 10% from the measured ones, but small ones can be far off, and in four salts with nearly degenerate d orbitals Fe's Mössbauer splittings were mostly 1.6 to 3 times too large."}, "notes": ["The gradients are for atoms at rest. Vzz is the tensor's principal value of largest size. A coupling is the size of eQVzz/h, for the isotope's tabulated quadrupole moment Q (Stone, IAEA, INDC(NDS)-0833, 2021).", "Spin–orbit coupling is left out, which can move the gradients at and beside Ta. In our tests it moved some heavy elements' by next to nothing, and Bi's in Bi₂Se₃ by over half.", "The gradients are those of the magnetic state, whose order, uneven filling of the orbitals or slight distortion can give a site a gradient or an asymmetry that the structure's symmetry forbids. Where it makes a site's atoms differ, the largest is given. An NQR line leaves out the hyperfine field of that order, which would split it.", "The remaining notes are on the crystal's structure and ground state.", "r²SCAN can give a metal moments that are too large, or that the real one lacks, and can choose the wrong order."], "caution": "Some of these results are doubtful; see the notes after them.", "values": {"sites": {"Sc": {"Vzz_1e21_V_per_m2": -0.32, "asymmetry": 0.0, "isotope": "45Sc", "quadrupole_coupling_size_MHz": 1.72, "highest_NQR_line_MHz": 0.369}, "Ta": {"Vzz_1e21_V_per_m2": 14.8, "asymmetry": 0.0, "isotope": "181Ta", "quadrupole_coupling_size_MHz": 1132, "highest_NQR_line_MHz": 243}, "Al": {"Vzz_1e21_V_per_m2": -2.7, "asymmetry": 0.0, "Vzz_axis": "along c", "isotope": "27Al", "quadrupole_coupling_size_MHz": 9.57, "highest_NQR_line_MHz": 2.87}}}, "structure": {"cell": {"a": 2.889, "c": 8.499}, "sites": [["Sc", "1a", 0, 0, 0], ["Ta", "1b", 0, 0, 0.5], ["Al", "2h", 0.5, 0.5, 0.2618]], "relaxed_in": "r²SCAN", "starting_structure": "a calculated one from the Alexandria database"}, "ground_state": {"method": "r²SCAN", "program": "dft", "energy_above_hull_meV_per_atom": 73, "magnetic_order": "antiferromagnetic", "kind_of_order_is_decided_in_this_method": false}, "notes_on_the_results": {"notes": ["By Löwdin's projections, Al's p orbital along the axis of Vzz holds 0.98 electrons, and the two across it 0.73 each on average. These counts move charge from anions to cations, so they compare only between sites with like neighbours, and to about 0.03 electron. In our tests such counts followed large changes of a gradient, but not always those of about 10%.", "At Sc and Ta, a coarser mesh of k-points may change the gradient by up to a quarter, or by 0.04 × 10²¹ V/m² where it is small.", "The remaining notes are on the crystal's structure and ground state.", "The magnetic order is undecided, since the lowest states are too close to rank with confidence."]}, "run_times": {"this_property": ["r²SCAN single point with electric field gradients, 2 runs (8 atoms, spin-polarised): 26 s (1,296 k-points) and 37 s (2,904 k-points) on 16 vCPUs (AMD EPYC).", "r²SCAN single point (8 atoms, 1,536 k-points, spin-polarised): 21 s on 16 vCPUs (AMD EPYC).", "Together these used 22 vCPU-minutes."]}}